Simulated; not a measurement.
{"material": "amorphous SiO₂/largely crystalline HfO₂ with an oxide layer of 75% Ga and 25% C", "family": "dipole layers between amorphous silica and largely crystalline hafnia", "design": {"dopant": "C", "codopant": "Ga", "share": 75}, "added_cations_1e14_per_cm2": {"C": 1.81, "Ga": 5.44}, "method": "Learned potentials made this structure. NEP89 quenched the two films, and PET-MAD relaxed them, and then, with every mass set to 25 u, melted the middle of the stack at 5000 K, held it at 3200 K for 4.5 ps, cooled it to 1400 K in 9 ps and then to 100 K, and relaxed it. r²SCAN at 500 eV (PAW, Γ point, dipole correction) then relaxed it for up to 12 steps, towards 0.12 eV/Å. Atoms tagged 0 stayed where the potentials put them, and those tagged 2 moved as one body. The undoped stacks' and crystalline oxides' values were calculated beforehand in the DFT code, with the same PAW files. A threshold shift is the vacuum step of a blank, which is the same stack with a layer of HfO₂, less this stack's. In trials with C alone, no chain of bonds joined the silica to the hafnia in 12 of 16 cells. The shift of such a cell is that of two separate faces with the oxide between them, and not of a bonded gate stack. About half of the carbon was free CO₂.", "check_against_measurements": "This method missed its check: for six elements, differences between mean shifts were 0.32 V off, where 0.25 was allowed and predicting no change gives 0.44. That supports a large change's direction, and not its size. The other quantities are unchecked. No measured shift was compared for C. No measured shift was compared for Ga.", "limits": "There is no silicon channel, gate metal or fixed charge, and the layer was put at the interface by hand. The potentials have no explicit long-range electrostatics. PET-MAD's energies favour large dipoles more than r²SCAN's do, so it probably exaggerates differences between layers. The slab's free faces can set its gap. The melt's height is fixed by an assumed volume for each oxide, which the added thickness mostly repeats.", "note": "This is one small glass. Its step scatters from glass to glass by 0.6 to 1.2 V, depending on the layer, so only the mean of many is a prediction. A state's shares are as the DFT code divides it among the atoms, and another division would give other shares.", "zero_of_the_shifts": "The blank only adds HfO₂ to HfO₂, which should shift nothing, yet its vacuum step lies 0.26 ± 0.05 V from that of the stack with no layer, for an unknown cause. So the zero of these shifts is unsure by about that much, and those from the blank were mostly more negative than the measured ones.", "threshold_shift_of_all_cells_V": {"mean": 0.051, "standard_error": 0.082, "cells": 126, "mean_from_the_stack_with_no_layer": 0.314}, "r2SCAN": {"vacuum_step_hafnia_less_silica_eV": -2.438, "slab_gap_eV": 2.443, "highest_filled_state_shares": {"Si": 0.05, "O": 0.94, "Hf": 0.0, "Ga": 0.0, "C": 0.0}, "lowest_empty_state_shares": {"Si": 0.0, "O": 0.42, "Hf": 0.58, "Ga": 0.0, "C": 0.0}, "threshold_shift_V": 1.277, "largest_force_left_eV_per_angstrom": 0.102, "dopants": {"C": {"effective_coordination_number": 2.99, "oxygen_bond_angstrom": 1.278, "share_of_its_oxygens_on_Si": 0.17, "share_of_its_oxygens_on_Hf": 0.67}, "Ga": {"effective_coordination_number": 4.46, "oxygen_bond_angstrom": 1.907, "share_of_its_oxygens_on_Si": 0.29, "share_of_its_oxygens_on_Hf": 0.75}}, "Si_O_Si_bridges": 44, "oxygens_on_one_Si": 9, "O_O_bonds": 0}, "structure_from_the_learned_potentials": {"cell_angstrom": [10.5, 10.5, 29.0], "elements": "Si Si O O Si O Si O Si Si O O O O O O Si O O Si O O Si O O O O O Si O O O O Si O O Si Si O O Si O Si Si O O Si Si O O O O O O Si O O O O O O O Si O O Si O Si Si O O Si O O O O O O Hf O Hf O O O Hf O O O O O O O Hf O O Hf O O O Hf O Hf Hf Hf Hf O Hf O Hf Hf O Hf O O O O O Hf O O Hf Hf O O Hf Hf O O O O O O O O O Hf Hf O O O Hf O Hf Hf O O O Ga C O O Ga O Ga O O O Ga C O O O Ga Ga O", "tags": "010100001110000111011110010011111110011000011100010101100011100111101110222111122111211111221222111121221221211221212112212121111211122211211112111111111111111111111", "positions_angstrom": [[4.026, 0.804, 6.12], [8.163, 2.021, 11.902], [7.85, 9.579, 5.274], [7.57, 6.921, 10.222], [6.425, 9.243, 6.032], [7.815, 1.216, 8.488], [9.622, 6.257, 5.949], [5.628, 2.714, 8.767], [4.787, 8.996, 10.461], [3.012, 2.625, 10.711], [2.116, 6.443, 11.658], [0.784, 2.546, 5.429], [5.471, 4.987, 5.48], [0.204, 5.222, 5.249], [9.85, 6.064, 7.568], [5.429, 7.947, 9.193], [6.42, 1.453, 9.469], [1.217, 10.278, 9.532], [6.724, 6.075, 7.541], [6.359, 6.645, 9.082], [10.307, 4.432, 9.699], [3.737, 3.955, 10.214], [0.004, 3.59, 11.051], [9.876, 7.841, 5.602], [8.093, 5.905, 5.44], [4.008, 9.916, 11.683], [2.8, 4.302, 5.368], [1.184, 4.244, 7.442], [7.195, 7.54, 11.69], [5.645, 0.036, 9.786], [1.674, 6.203, 9.035], [2.58, 1.838, 9.387], [4.929, 0.527, 14.039], [4.828, 4.101, 9.037], [5.716, 5.277, 9.652], [3.598, 0.368, 7.653], [8.024, 10.09, 8.397], [1.961, 7.269, 10.273], [5.854, 8.388, 11.603], [4.524, 2.376, 5.964], [1.084, 0.961, 5.732], [5.212, 10.276, 5.648], [9.383, 9.387, 5.844], [9.096, 9.776, 12.851], [10.412, 4.495, 12.433], [3.91, 1.948, 11.85], [1.238, 4.073, 5.83], [2.177, 0.593, 8.442], [4.113, 4.438, 7.621], [4.726, 0.723, 16.87], [6.049, 7.687, 5.633], [3.24, 8.249, 10.097], [2.629, 0.649, 5.252], [8.866, 9.677, 9.796], [5.546, 1.083, 15.448], [6.734, 9.429, 7.634], [9.28, 9.691, 7.449], [1.032, 0.646, 7.32], [6.949, 2.09, 10.874], [9.572, 2.291, 11.089], [0.484, 7.992, 10.284], [10.432, 10.447, 5.151], [4.257, 4.004, 6.063], [8.888, 8.472, 16.961], [5.761, 5.47, 14.49], [10.472, 9.516, 10.275], [8.145, 0.586, 12.664], [0.467, 5.274, 8.462], [3.832, 0.563, 12.774], [8.341, 8.37, 12.506], [1.388, 10.19, 15.879], [6.55, 6.152, 5.947], [5.419, 9.833, 23.037], [7.884, 8.414, 21.695], [2.869, 9.957, 23.151], [1.632, 1.375, 17.811], [10.362, 9.95, 11.863], [0.093, 1.265, 21.083], [10.395, 4.912, 18.958], [10.392, 9.985, 23.194], [9.72, 1.41, 22.841], [3.833, 4.887, 17.089], [0.143, 8.285, 21.131], [9.342, 3.03, 18.81], [9.487, 4.748, 22.708], [6.512, 8.328, 17.541], [3.097, 4.409, 13.617], [6.605, 6.599, 19.526], [9.293, 6.885, 19.258], [0.101, 4.872, 21.068], [2.98, 6.614, 23.078], [7.908, 4.562, 21.524], [5.194, 1.241, 18.88], [0.484, 3.073, 22.987], [8.353, 6.44, 23.168], [6.64, 10.018, 21.468], [2.378, 0.648, 13.45], [6.68, 4.754, 17.763], [5.366, 4.872, 21.04], [5.157, 4.96, 19.006], [5.448, 1.358, 21.232], [2.431, 6.61, 17.674], [4.123, 8.296, 22.589], [1.813, 3.069, 21.462], [7.756, 10.09, 17.678], [2.636, 8.324, 21.175], [1.525, 10.02, 21.544], [9.151, 10.025, 19.24], [4.175, 1.11, 22.842], [10.394, 1.266, 18.916], [0.962, 8.278, 17.61], [9.546, 8.089, 22.746], [0.293, 6.5, 23.05], [5.31, 8.368, 20.95], [2.714, 4.862, 21.234], [4.224, 3.047, 18.936], [5.701, 1.8, 23.849], [4.212, 4.165, 15.147], [3.918, 10.162, 19.098], [8.571, 3.02, 23.55], [6.849, 6.388, 21.651], [2.492, 3.215, 17.726], [7.959, 0.93, 22.12], [9.456, 0.691, 17.078], [4.243, 4.997, 22.743], [5.035, 8.385, 18.894], [8.108, 3.158, 13.039], [3.578, 8.312, 17.37], [1.361, 6.447, 19.402], [3.4, 3.074, 22.912], [1.204, 9.991, 19.448], [6.809, 6.225, 12.687], [0.507, 5.237, 14.781], [5.472, 6.826, 23.025], [2.653, 1.206, 21.32], [1.607, 6.524, 21.48], [7.889, 6.704, 17.863], [2.692, 2.71, 15.771], [5.932, 4.353, 23.529], [1.291, 3.162, 19.478], [2.35, 9.904, 17.696], [4.013, 6.566, 19.06], [9.36, 3.993, 14.313], [6.761, 2.867, 22.61], [9.461, 9.948, 14.474], [1.608, 3.25, 11.341], [1.293, 4.796, 17.497], [1.817, 4.946, 12.53], [0.858, 6.423, 15.118], [2.024, 6.618, 15.608], [6.988, 1.779, 18.192], [10.318, 8.486, 19.188], [6.454, 10.078, 19.389], [8.924, 1.187, 15.334], [10.444, 2.148, 14.584], [7.981, 5.581, 14.469], [0.039, 7.379, 14.917], [1.614, 1.338, 14.902], [6.846, 5.759, 13.899], [5.499, 2.705, 15.311], [8.398, 2.984, 15.81], [9.107, 5.177, 17.384], [7.945, 3.356, 17.552], [10.408, 8.975, 15.895], [7.09, 0.476, 15.74]]}, "structure_after_r2SCAN": {"cell_angstrom": [10.5, 10.5, 29.0], "elements": "Si Si O O Si O Si O Si Si O O O O O O Si O O Si O O Si O O O O O Si O O O O Si O O Si Si O O Si O Si Si O O Si Si O O O O O O Si O O O O O O O Si O O Si O Si Si O O Si O O O O O O Hf O Hf O O O Hf O O O O O O O Hf O O Hf O O O Hf O Hf Hf Hf Hf O Hf O Hf Hf O Hf O O O O O Hf O O Hf Hf O O Hf Hf O O O O O O O O O Hf Hf O O O Hf O Hf Hf O O O Ga C O O Ga O Ga O O O Ga C O O O Ga Ga O", "tags": "010100001110000111011110010011111110011000011100010101100011100111101110222111122111211111221222111121221221211221212112212121111211122211211112111111111111111111111", "positions_angstrom": [[4.026, 0.804, 6.12], [8.104, 2.13, 11.838], [7.85, 9.579, 5.274], [7.536, 7.008, 10.132], [6.425, 9.243, 6.032], [7.815, 1.216, 8.488], [9.622, 6.257, 5.949], [5.628, 2.714, 8.767], [4.717, 8.984, 10.304], [2.957, 2.693, 10.637], [1.982, 6.553, 11.705], [0.784, 2.546, 5.429], [5.471, 4.987, 5.48], [0.204, 5.222, 5.249], [9.85, 6.064, 7.568], [5.358, 7.923, 9.085], [6.393, 1.424, 9.422], [1.228, 10.297, 9.544], [6.724, 6.075, 7.541], [6.323, 6.645, 9.032], [10.22, 4.404, 9.614], [3.69, 4.019, 10.163], [-0.061, 3.566, 10.948], [9.876, 7.841, 5.602], [8.093, 5.905, 5.44], [3.882, 9.954, 11.418], [2.8, 4.302, 5.368], [1.184, 4.244, 7.442], [7.105, 7.619, 11.571], [5.63, 0.004, 9.688], [1.656, 6.158, 9.087], [2.546, 1.892, 9.32], [4.769, 0.4, 13.799], [4.83, 4.107, 9.027], [5.734, 5.272, 9.655], [3.598, 0.368, 7.653], [8.024, 10.09, 8.397], [1.901, 7.281, 10.262], [5.734, 8.41, 11.508], [4.524, 2.376, 5.964], [1.084, 0.961, 5.732], [5.212, 10.276, 5.648], [9.383, 9.387, 5.844], [9.032, 9.836, 12.726], [10.28, 4.503, 12.285], [3.897, 1.992, 11.729], [1.238, 4.073, 5.83], [2.177, 0.593, 8.442], [4.113, 4.438, 7.621], [4.548, 0.678, 16.55], [6.049, 7.687, 5.633], [3.185, 8.206, 9.988], [2.629, 0.649, 5.252], [8.838, 9.693, 9.797], [5.412, 1.01, 15.149], [6.734, 9.429, 7.634], [9.28, 9.691, 7.449], [1.032, 0.646, 7.32], [6.863, 2.003, 10.875], [9.502, 2.271, 11.004], [0.424, 8.007, 10.212], [10.432, 10.447, 5.151], [4.257, 4.004, 6.063], [8.871, 8.446, 16.652], [5.721, 5.512, 14.336], [10.455, 9.537, 10.217], [8.189, 0.771, 12.774], [0.467, 5.274, 8.462], [3.712, 0.56, 12.526], [8.202, 8.494, 12.394], [1.346, 10.211, 15.529], [6.55, 6.152, 5.947], [5.293, 9.822, 22.585], [7.759, 8.402, 21.243], [2.744, 9.945, 22.698], [1.564, 1.387, 17.43], [10.321, 9.995, 11.796], [-0.025, 1.28, 20.644], [10.308, 4.908, 18.476], [10.266, 9.973, 22.742], [9.595, 1.399, 22.389], [3.798, 4.882, 16.72], [0.008, 8.257, 20.674], [9.226, 3.05, 18.392], [9.362, 4.736, 22.256], [6.446, 8.283, 17.079], [3.145, 4.388, 13.264], [6.487, 6.595, 19.056], [9.172, 6.818, 18.826], [-0.025, 4.866, 20.616], [2.855, 6.603, 22.626], [7.783, 4.55, 21.072], [5.051, 1.218, 18.536], [0.359, 3.062, 22.535], [8.228, 6.428, 22.716], [6.515, 10.007, 21.016], [2.226, 0.67, 13.121], [6.666, 4.706, 17.398], [5.253, 4.849, 20.596], [5.077, 4.95, 18.563], [5.323, 1.346, 20.78], [2.382, 6.614, 17.276], [3.998, 8.285, 22.137], [1.688, 3.058, 21.01], [7.661, 10.045, 17.279], [2.511, 8.312, 20.723], [1.4, 10.008, 21.092], [9.048, 10.015, 18.864], [4.05, 1.099, 22.389], [10.294, 1.262, 18.477], [0.913, 8.274, 17.223], [9.42, 8.078, 22.294], [0.168, 6.488, 22.598], [5.204, 8.334, 20.523], [2.588, 4.85, 20.782], [4.128, 3.04, 18.55], [5.576, 1.789, 23.397], [4.204, 4.13, 14.791], [3.826, 10.121, 18.776], [8.446, 3.008, 23.098], [6.724, 6.377, 21.199], [2.419, 3.224, 17.33], [7.834, 0.918, 21.668], [9.332, 0.725, 16.715], [4.118, 4.986, 22.291], [4.98, 8.343, 18.456], [8.019, 3.355, 12.87], [3.525, 8.317, 16.98], [1.253, 6.437, 18.959], [3.274, 3.063, 22.46], [1.091, 10.003, 19.014], [6.772, 6.287, 12.554], [0.64, 5.298, 14.357], [5.347, 6.815, 22.573], [2.528, 1.194, 20.868], [1.482, 6.512, 21.028], [7.832, 6.655, 17.369], [2.638, 2.713, 15.405], [5.806, 4.341, 23.077], [1.169, 3.188, 19.028], [2.323, 9.929, 17.314], [3.919, 6.549, 18.668], [9.287, 4.122, 14.172], [6.635, 2.856, 22.158], [9.404, 9.929, 14.324], [1.531, 3.255, 11.262], [1.245, 4.812, 17.041], [1.669, 5.008, 12.489], [0.906, 6.507, 14.733], [2.064, 6.754, 15.2], [6.853, 1.729, 17.866], [10.174, 8.459, 18.735], [6.346, 10.025, 18.952], [8.793, 1.205, 14.934], [10.362, 2.251, 14.358], [7.923, 5.743, 14.377], [0.011, 7.387, 14.588], [1.501, 1.379, 14.572], [6.799, 5.849, 13.762], [5.432, 2.623, 14.978], [8.22, 2.944, 15.463], [9.129, 5.211, 16.815], [7.788, 3.229, 17.197], [10.406, 8.963, 15.601], [6.946, 0.414, 15.442]]}, "run_times": ["melt and quench of 2 cells with the learned potential PET-MAD, 64 runs (165 atoms): 2,053 to 5,381 s each on 4 vCPUs (AMD EPYC, Intel Xeon).", "r²SCAN relaxation, 126 runs (165 atoms): 139 to 1,157 s each on 16 vCPUs (AMD EPYC, Intel Xeon).", "HSE06 single point, 4 runs (165 atoms): 400 to 751 s each on 16 vCPUs (AMD EPYC, Intel Xeon)."]}